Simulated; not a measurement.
{"material": "amorphous Ti₇₉Ta₂₁ oxide", "nominal_atomic_percent": {"O": 67.79, "Ta": 6.76, "Ti": 25.44}, "how_its_cells_were_made": "The learned potential PET-MAD-S 1.6 cooled 6 melts of about 99 atoms (starting temperature 2800 to 3300 K) at 61 to 73 K/ps, with its pressure corrected to DFT's, to 45% of their starting temperature, and then to 300 K in a few ps. VASP, in r²SCAN+rVV10 without spin, then relaxed each glass's atoms and volume at 0 K. Springs kept the hot anions from pairing. So fast a quench leaves more disorder than a real glass has, and the composition may really crystallise or unmix.", "cell": "Number 2 of 6. One cell's values scatter about the glass's.", "atoms_in_the_cell": {"O": 70, "Ta": 8, "Ti": 25}, "structure": {"method": "A learned potential's quench, last relaxed in r²SCAN+rVV10 by our DFT code.", "cubic_cell_side_angstrom": 10.615, "positions_angstrom": {"O": [[8.97, 1.03, 0.26], [3.52, 8.95, 4.86], [10.46, 3.26, 9.24], [7.06, 5.89, 10.12], [6.01, 7.9, 4.64], [2.02, 3.18, 4.28], [7.77, 3.11, 0.02], [5.74, 7.95, 9.83], [6.54, 8.49, 2.23], [7.95, 1.06, 3.39], [4.35, 6.17, 8.75], [10.27, 0.92, 8.35], [4.25, 1.63, 0.08], [1.56, 7.05, 5.36], [4.43, 9.79, 1.4], [10.0, 5.0, 5.28], [5.49, 1.96, 8.15], [3.24, 1.23, 5.93], [3.64, 7.32, 0.13], [1.66, 10.0, 7.2], [9.73, 5.05, 0.36], [4.81, 5.49, 4.23], [2.49, 5.76, 3.39], [6.3, 5.08, 1.8], [3.99, 5.29, 1.39], [6.02, 2.55, 2.44], [5.73, 10.39, 9.57], [6.76, 6.81, 7.32], [3.77, 3.68, 7.37], [6.01, 4.44, 6.64], [3.61, 2.93, 2.27], [2.65, 0.79, 2.15], [9.15, 6.91, 8.8], [0.17, 6.76, 3.36], [10.42, 9.19, 8.96], [4.04, 7.58, 2.92], [0.85, 10.6, 0.21], [1.91, 8.49, 1.83], [4.07, 6.49, 6.31], [1.36, 5.89, 0.83], [6.27, 0.97, 6.04], [0.87, 5.69, 8.46], [10.26, 7.9, 0.62], [5.18, 0.27, 3.58], [9.4, 9.89, 2.31], [0.21, 4.11, 3.03], [10.08, 8.26, 6.66], [4.5, 9.52, 7.49], [8.79, 8.15, 4.31], [2.09, 4.68, 6.09], [0.2, 1.34, 2.68], [5.11, 4.09, 9.98], [2.61, 4.29, 9.35], [7.99, 9.1, 10.48], [2.44, 1.59, 8.8], [8.4, 3.53, 2.41], [2.82, 9.58, 9.72], [0.49, 9.69, 4.32], [1.36, 3.18, 0.75], [9.16, 0.01, 5.75], [7.47, 3.02, 5.12], [8.45, 6.35, 2.08], [9.94, 2.19, 4.79], [8.12, 3.44, 7.95], [7.41, 5.7, 4.57], [7.9, 0.91, 8.12], [7.52, 9.19, 7.8], [6.5, 0.57, 1.18], [4.83, 2.94, 4.59], [2.36, 7.52, 8.1]], "Ta": [[9.73, 9.71, 0.55], [9.22, 10.07, 7.47], [8.92, 2.26, 9.23], [4.03, 2.76, 9.18], [9.1, 3.71, 4.24], [1.6, 2.54, 2.46], [4.92, 4.25, 2.81], [2.74, 5.51, 7.75]], "Ti": [[6.33, 1.57, 4.35], [2.79, 6.77, 1.67], [0.1, 7.47, 8.21], [7.37, 7.4, 8.84], [5.11, 8.97, 3.4], [10.3, 6.42, 1.62], [4.61, 1.22, 1.8], [6.11, 0.02, 7.93], [1.09, 5.09, 4.46], [5.11, 5.85, 10.47], [6.02, 6.04, 5.8], [7.93, 4.88, 0.86], [3.19, 10.07, 6.28], [10.61, 8.06, 4.77], [7.52, 7.26, 3.53], [2.52, 9.89, 1.01], [0.85, 4.49, 10.15], [9.79, 0.41, 3.92], [3.31, 3.01, 5.65], [6.27, 9.42, 0.51], [6.78, 2.88, 6.92], [3.34, 6.99, 4.69], [3.84, 8.17, 9.0], [7.79, 1.84, 1.59], [1.41, 0.17, 8.89]]}}, "density": {"method": "The volume that VASP's r²SCAN+rVV10 gave after the learned potential's quench.", "known_error": "It was 4% from the measured density (root mean square) in 45 oxide glasses and dense films.", "g_per_cm3": 5.23}, "thermal_conductivity": {"method": "Calculated by the harmonic theory of Allen and Feldman, in r²SCAN+rVV10 without spin, by our plane-wave PAW DFT code. That relaxed the cell's atoms again at its volume, to 0.003 eV/Å, and found its force constants by perturbation theory, at 500 eV and Γ. They were interpolated to 4×4×4 wavevectors, with the long-ranged forces of the Born charges. A mode's diffusivity sums its couplings to the others by the heat flux, and we gave that sum's delta function a Gaussian's standard deviation of 1.2 meV, which is four spacings of the lower half of the modes. The modes have Bose–Einstein statistics, and the structure is frozen at every temperature. Anharmonicity, the long free paths of sound waves, any electrons' heat and a film's interfaces are left out.", "known_error": "It usually reads low, and it failed its check on films. For about 55 bulk oxide glasses at room temperature, it gave a median 0.8 of the measured value, and 0.65 to 1.1 for eight in ten. About a quarter of those were measured as diffusivities, which we multiplied by our own heat capacities. For 19 oxide and nitride films the median was 0.8 too, but that range was 0.5 to 1.6, and it predicted the changes between one laboratory's films no better than assuming none. In–Zn and In–Ga–Zn oxides read 0.45 to 0.75, and no oxide of Hf or Zr could be checked. Other temperatures are nearly unchecked, and the cold values can be much lower still, as Si₃N₄'s was at 100 K.", "at_300_k_w_per_m_k": 1.1, "along_x_y_and_z_at_300_k_w_per_m_k": [1.11, 1.11, 1.07], "by_temperature_w_per_m_k": {"100 K": 0.469, "150 K": 0.702, "200 K": 0.877, "250 K": 1.0, "300 K": 1.1, "400 K": 1.22, "500 K": 1.28, "600 K": 1.32}}, "dielectric_response": {"method": "Perturbation theory in r²SCAN+rVV10 by our DFT code, on a shifted 2×2×2 mesh, with the ions' part from the harmonic modes at Γ. One soft mode can dominate that part in a cell.", "known_error": "These weren't themselves checked against measurements. In 356 oxide cells both constants were a median 2% above those of a method in VASP, whose static constant erred by about 25% against measured oxides. That one was 1.6 to 1.8 times too high for five of nine films with much La or Zr, and only 0.4 to 0.6 of the four highest measured constants, those of Nb₂O₅, SrTa₂O₆, LaLuO₃ and a bismuth borate.", "electronic_dielectric_constant": 5.49, "static_dielectric_constant": 28.6, "mean_born_charges_e": {"O": -2.7, "Ta": 6.53, "Ti": 5.46}}, "run_times": ["r²SCAN+rVV10 relaxation, perturbation theory with a field and Allen–Feldman sums in our DFT code (103 atoms): 615 s on 16 vCPUs (AMD EPYC)."]}